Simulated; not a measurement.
{"formula": "Mg5VRh6", "space_group": "Cmmm", "property": "plasma frequency and Fermi velocity", "method": {"name": "r²SCAN", "program": "The DFT code and BoltzTraP2 26.3.1", "known_error": "In our tests on 28 metals, its plasma frequencies missed the measured ones by 13% in the median and were mostly too high, most of all in the magnets Fe and FeSn, at 1.7 and 2.6 times the measured."}, "notes": ["BoltzTraP2 interpolated the bands from 516 irreducible k-points. The sums over the Fermi surface are at 300 K, without spin–orbit coupling. The plasma frequency is Drude's, unscreened. All electrons are taken to have one mean free path λ, which isn't calculated. Correlations that make electrons heavier are left out."], "values": {"plasma_frequency_eV": 4.69, "rms_fermi_velocity_1e5_m_per_s": 5.04, "resistivity_times_mean_free_path_1e-16_ohm_m2": 12.2, "lowest_plasma_frequency_eV": 4.5, "highest_plasma_frequency_eV": 4.94, "resistivity_times_mean_free_path_along_best_axis_1e-16_ohm_m2": 11.0, "resistivity_times_mean_free_path_along_worst_axis_1e-16_ohm_m2": 13.1}, "structure": {"cell": {"a": 4.333, "b": 12.98, "c": 6.169}, "sites": [["Mg", "2a", 0, 0, 0], ["Mg", "4i", 0, 0.3327, 0], ["Mg", "4j", 0, 0.3293, 0.5], ["V", "2d", 0, 0, 0.5], ["Rh", "4l", 0, 0.5, 0.2642], ["Rh", "8n", 0, 0.1592, 0.2571]], "relaxed_in": "r²SCAN", "starting_structure": "a calculated one from the Alexandria database"}, "ground_state": {"method": "r²SCAN", "program": "dft", "energy_above_hull_meV_per_atom": 0, "magnetic_order": "none"}, "notes_on_the_results": {"notes": ["The plasma frequency is 4.94 eV along a, 4.63 along c and 4.50 along b, with a root mean square of 4.69. On their own k-mesh, these sums have 0.48 states per eV and atom at the Fermi level.", "The resistivity times λ is 11.0 × 10⁻¹⁶ Ω m² along a, 12.7 along b and 13.1 along c, with a harmonic mean of 12.2."]}, "run_times": {"this_property": ["r²SCAN single point with band energies, 5 runs (12 atoms, 270 k-points): from 10 s (bands at 88 k-points) to 16 s (bands at 320 k-points) on 16 vCPUs (AMD EPYC), summing to 64 s.", "BoltzTraP2, band interpolation and Boltzmann transport, 3 runs (12 atoms, 6 bands): from 5 s (88 irreducible k-points) to 8 s (516 irreducible k-points) on 4 vCPUs (AMD EPYC), summing to 19 s.", "Together these used 18 vCPU-minutes."]}}